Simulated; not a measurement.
{"formula": "ScRuPtAl", "space_group": "F-43m", "property": "orbital make-up of the electronic states", "method": {"name": "r²SCAN, with Löwdin's projections of the states", "program": "our DFT code", "known_error": "In our tests on 61 crystals, our DFT code and VASP agreed within 0.05 eV on a centre and 1 point on a share nine times in ten, but another choice of orbitals often changes a share by 10 to 60% of itself, and typically moves a centre by 0.1 eV, or by 0.3 for an early metal's d and 0.7 for a metal's p."}, "notes": ["Our DFT code projects the states on free atoms' orbitals, made orthogonal by Löwdin's method, and our own script averages over energy, so counts and shares are approximate.", "A shell's centre is the mean energy of the middle 80% of its filled states, over all its element's atoms, and its marks are the means around their 10% and 90% points. Its count includes its share of the bonds, so a formally empty shell has one too.", "Energies are from the Fermi level, and states are counted down to −12 eV, or −17 for Sc 3d and Al 3p. A shell may have gaps between its marks, so its centre is a mean and needn't be a level. Weight in a distant band can pull a mark far out, and the centre too.", "Densities of states are of both spins, and are converged to about 5%, except beside narrow peaks and in dips. Those at the Fermi level are averaged over about 0.1 eV, so beside a steep edge they take in its tail.", "The rest of the states lies in shells that aren't named, such as most elements' outer s, or in no orbital, as between the atoms. Most metals' empty p shells aren't projected on, so their neighbours' counts and shares take in part of that weight.", "The d shell of Sc is wide enough to take in part of the neighbours' states, so its weight in the filled states and at the Fermi level can be too high.", "These states are calculated without spin–orbit coupling, which would split Pt 5d."], "structure": {"cell": {"a": 6.227}, "sites": [["Sc", "4a", 0, 0, 0], ["Ru", "4c", 0.25, 0.25, 0.25], ["Pt", "4d", 0.75, 0.75, 0.75], ["Al", "4b", 0.5, 0.5, 0.5]], "relaxed_in": "r²SCAN", "starting_structure": "a calculated one from the Alexandria database"}, "values": {"filled_shells": {"Sc 3d": {"electrons_per_atom": 1.9, "centre_eV": -3.14, "lower_mark_eV": -6.1, "upper_mark_eV": -0.8}, "Ru 4d": {"electrons_per_atom": 7.6, "centre_eV": -2.37, "lower_mark_eV": -4.9, "upper_mark_eV": -1.3}, "Pt 5d": {"electrons_per_atom": 8.9, "centre_eV": -4.51, "lower_mark_eV": -5.7, "upper_mark_eV": -2.6}, "Al 3p": {"electrons_per_atom": 2.2, "centre_eV": -3.92, "lower_mark_eV": -6.3, "upper_mark_eV": -1.2}}, "states_at_the_fermi_level_per_eV_per_atom": 0.081, "mean_states_per_eV_per_atom_in_ranges_from_the_fermi_level": {"−1.5 to 0 eV": 0.4, "−0.3 to 0 eV": 0.05, "0 to 0.3 eV": 0.14, "0 to 1.5 eV": 0.49}, "shares_at_the_fermi_level_percent": {"Ru 4d": 41, "Sc 3d": 25, "Pt 5d": 15, "Al 3p": 11, "the rest": 8}, "states_at_the_fermi_level_per_eV_per_atom_of_its_element": {"Sc 3d": 0.082, "Ru 4d": 0.13, "Pt 5d": 0.049, "Al 3p": 0.036}}, "ground_state": {"method": "r²SCAN", "program": "our DFT code", "energy_above_hull_meV_per_atom": 10, "magnetic_order": "none"}, "notes_on_the_results": {"notes": ["Within 1.5 eV of the Fermi level the density of states, per eV and atom and averaged over about 0.1 eV, is highest (0.77) at +0.60 eV. Within 1.5 eV of the Fermi level it is lowest (0.047) at −0.15 eV."]}, "run_times": {"this_property": ["Our DFT code, r²SCAN single point with density of states (4 atoms, 10×10×10 k-mesh, 18×18×18 k-mesh for the density of states): 17 s on 4 vCPUs (AMD EPYC)."]}}